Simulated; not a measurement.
{"formula": "BaTiSe3", "space_group": "Cmc2_1", "property": "band gap", "method": {"name": "HSE06, without phonons or spin–orbit coupling, but for the values that name the coupling", "program": "dft", "known_error": "In our tests on 27 semiconductors to which it gave under 1 eV, HSE06 missed the measured gap by 0.2 eV on average."}, "notes": ["The change that spin–orbit coupling makes to the gap is from HSE06 made self-consistent with it.", "In our tests on 16 gaps under 4 eV, HSE06 with the coupling was 0.2 eV narrower than measured on average, and it can be 1 eV narrower in an ionic crystal."], "caution": "Some of these results are doubtful; see the notes after them.", "structure": {"cell": {"a": 7.041, "b": 12.197, "c": 6.011}, "sites": [["Ba", "4a", 0, 0.1627, 0], ["Ti", "4a", 0, 0.4764, 0.238], ["Se", "4a", 0, 0.332, 0.5171], ["Se", "8b", 0.2477, 0.0865, 0.4908]], "relaxed_in": "r²SCAN+rVV10", "starting_structure": "a calculated one from the Open Quantum Materials Database"}, "values": {"band_gap_eV": 0.05, "gap_type": "direct", "valence_top_at": "Γ", "conduction_bottom_at": "Γ", "least_direct_gap_eV": 0.05, "band_gap_with_spin_orbit_eV": 0.12, "least_direct_gap_with_spin_orbit_eV": 0.12}, "measured": ["Measured on BaTiSe3 (P31c): band gap 0.2 eV (lowest absorption edge in polarised infrared transmission)."], "ground_state": {"method": "r²SCAN+rVV10", "program": "dft", "energy_above_hull_meV_per_atom": 0, "band_gap_eV": 0.0, "magnetic_order": "none"}, "notes_on_the_results": {"notes": ["In so narrow a gap the coupling may have inverted the bands, which this calculation doesn't check.", "The remaining notes are on the crystal's structure and ground state.", "The ground state's bands, in r²SCAN+rVV10, touch or overlap only slightly, and that functional can close a real gap."]}, "run_times": {"this_property": ["HSE06 single point with band energies, 9 runs (10 atoms): from 20 s (3×3×3 k-mesh, bands at 5 k-points) to 43 s (36 k-points, bands at 5 k-points) on 16 vCPUs, summing to 4.5 min.", "HSE06 single point, 3 runs (10 atoms): from 12 s (3×3×3 k-mesh) to 39 s (64 k-points) on 16 vCPUs, summing to 80 s.", "r²SCAN+SOC single point with band energies (10 atoms, 96 k-points, with a search for the band edges over many further k-points): 86 s on 16 vCPUs (Intel Xeon).", "HSE06+SOC single point with band energies, 3 runs (10 atoms, 36 k-points): from 4.6 min (bands at 2 k-points) to 5.6 min (bands at 5 k-points) on 32 vCPUs (Intel Xeon), summing to 16 min.", "r²SCAN single point, 2 runs (10 atoms): 8 s (32 k-points) and 23 s (144 k-points) on 4 vCPUs (Intel Xeon).", "r²SCAN single point with band energies, 2 runs (10 atoms, 96 k-points): 13 s (bands at 115 k-points) and 22 s (bands at 456 k-points) on 16 vCPUs (AMD EPYC).", "r²SCAN single point with band energies, 2 runs (10 atoms, 96 k-points): 26 s (bands at 32 k-points) and 29 s (bands at 37 k-points) on 4 vCPUs (Intel Xeon).", "Together these used 10 vCPU-hours."]}}